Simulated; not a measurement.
{"formula": "La2Si2O7", "space_group": "P1", "property": "point defect", "of": {"defect": "Cl on O's site", "site": ["O", "1a", 0.6385, 0.0407, 0.01]}, "method": {"name": "HSE06 supercell at one k-point, with the atoms held where r²SCAN left them after a search in PBEsol, and corrected for its size", "program": "VASP 6.6.1, with our DFT code for the band gap and the permittivities, and pydefect 0.10.1 for the correction"}, "notes": ["Charges from +1 to −3 were calculated, in a supercell of 66 atoms whose images lie 9.6 Å apart. There, at one mean-value k-point, away from Γ, VASP relaxed 19 defect structures with PBEsol, and then, with r²SCAN, the best at each charge that the defect held. A relaxation stops, often at its first step in the second functional, once it is predicted to gain under 4 meV more in the first or 8 meV in the second, and that gain is counted. One that runs out of steps may have up to 50 meV left. The size correction (after Kumagai and Oba) uses a static permittivity of 11.5 to 14.9 by axis. Of three sites it is on the one that is lowest at a charge of +1, by 0.97 and 1.25 eV in PBEsol. Its other charges were started only there, and on another site its levels may differ. Of the 14 sites that O has, only three were calculated.", "Only the nearest neighbours are listed, so longer bonds may be left out.", "The remaining notes are on the crystal's structure and ground state.", "The gap in r²SCAN is typically 20 to 30% too narrow, by our tests."], "caution": "Some of these results are doubtful; see the notes after them.", "structure": {"cell": {"a": 6.768, "b": 6.952, "c": 6.988, "alpha": 63.68, "beta": 88.03, "gamma": 88.82}, "sites": [["La", "1a", 0, 0, 0], ["La", "1a", 0.0624, 0.5271, 0.481], ["La", "1a", 0.3081, 0.003, 0.4921], ["La", "1a", 0.5745, 0.4412, 0.8538], ["Si", "1a", 0.1111, 0.4818, 0.9661], ["Si", "1a", 0.4614, 0.8725, 0.0539], ["Si", "1a", 0.5766, 0.4371, 0.3561], ["Si", "1a", 0.8082, 0.0183, 0.497], ["O", "1a", 0.0267, 0.6077, 0.0987], ["O", "1a", 0.2397, 0.6227, 0.7421], ["O", "1a", 0.2565, 0.2794, 0.0967], ["O", "1a", 0.3138, 0.9631, 0.857], ["O", "1a", 0.3205, 0.8202, 0.2652], ["O", "1a", 0.3667, 0.3552, 0.4779], ["O", "1a", 0.5556, 0.6257, 0.107], ["O", "1a", 0.6385, 0.0407, 0.01], ["O", "1a", 0.6437, 0.8488, 0.6441], ["O", "1a", 0.6755, 0.2317, 0.3233], ["O", "1a", 0.7085, 0.5079, 0.4982], ["O", "1a", 0.9316, 0.3906, 0.874], ["O", "1a", 0.9541, 0.9165, 0.3747], ["O", "1a", 0.9636, 0.1155, 0.6073]], "relaxed_in": "r²SCAN", "starting_structure": "a guess, made by putting other elements into another crystal's structure, and relaxing or resizing it with learned potentials"}, "values": {"host_band_gap_eV": 6.16, "stable_charges": null, "transition_levels": [{"charges": "+1/-1", "above_valence_band_eV": null, "below_conduction_band_eV": null}]}, "ground_state": {"method": "r²SCAN", "program": "our DFT code", "energy_above_hull_meV_per_atom": 18, "magnetic_order": "none"}, "notes_on_the_results": {"notes": ["VASP then ran HSE06 on three of the defect's structures and on the perfect cell, with the atoms held. Those are the states that were stable in r²SCAN or might become so, and the hybrid hasn't tested any other charge. The valence-band top is the perfect cell's highest level, moved by r²SCAN's step from its k-point to the true top, and the gap of 6.2 eV is HSE06's by our DFT code.", "The study in r²SCAN has these doubts. At a charge of 0 the electron settles on La, whose empty 4f levels r²SCAN puts too low, so that charge's energy and levels aren't settled. Whether a charge more negative than 0 is stable isn't known, since that turns on an energy that this method can't give. The hybrid ran only on its structures, so a level beside a charge of 0 isn't settled here either.", "As the Fermi level rises through the gap, the defect's charge seems to go from +1 to −1. (+1/−1) isn't settled: at a charge of 0, the study in r²SCAN, with self-interaction taken out, traps its electron, and the hybrid binds it less than that study does, and by under 0.6 eV if at all, on a structure from that study. Whatever that state's energy, the charges +1 and −1 cross 5.43 eV above the valence-band top and 0.73 eV below the conduction-band bottom, so the donor level is at least that deep. The charge of −1 may not be stable at all, since the state at a charge of 0 may lie lower.", "Counting from the valence-band top, the study from r²SCAN's energies, in the same gap, has (+1/0) at 5.03 eV; (0/−1) unsettled at 5.73 eV. That study's energy at a charge of 0 isn't plain r²SCAN's, whose self-interaction tends to spread a carrier. The trapped electron's energy is taken from its orbital, as calculated in the same structure without that carrier. Not all of that study's levels are settled.", "At a charge of +1, it has 1 Si at 2.07 Å and 2 La at 2.81 to 2.90 Å, where O had 1 Si at 1.62 Å and 2 La at 2.46 to 2.53 Å. At a charge of −1, it has 3 Si at 2.60 to 3.00 Å, 7 O at 2.65 to 3.03 Å and 4 La at 2.72 to 3.60 Å, where O had 1 Si at 1.62 Å, 2 La at 2.46 to 2.53 Å and 2 O at 2.64 to 2.96 Å, and lies 1.4 Å off the site.", "With self-interaction taken out, the study in r²SCAN traps an electron 1.13 eV from the conduction-band bottom, at a charge of 0. Methods can differ by half an eV or more on such a carrier, even on one structure.", "Much of the conduction-band bottom lies on La, whose 4f levels r²SCAN misplaces, so the defect's levels are less sure than usual.", "These further numbers aren't settled. A state at a charge of 0 isn't counted, since a carrier is bound less than in r²SCAN with its self-interaction taken out. If it is counted, then by HSE06's own states, at +1, 0 and −1, (+1/0) lies 0.43 eV inside the conduction band. The energy of so spread an electron depends on the cell. At its one k-point, the perfect crystal's lowest empty level lies 0.17 eV above the conduction-band bottom, and the electron gains up to 0.15 eV by exchange with itself.", "HSE06 often makes so wide a gap too narrow, by a few tenths of an eV or, in the widest, by over 2 eV, so levels may lie further from one edge or both than is given, and one just inside the true gap may be missed.", "The remaining notes are on the crystal's structure and ground state.", "The crystal lies 18 meV per atom above another structure of this formula, in space group P4_1."], "on_the_method": {"known_error": "Twenty donors' levels were 0.13 eV from measured ones on average, but the eight deeper than 0.1 eV were 0.3 off and the worst 1.2."}}, "run_times": {"this_property": ["Our DFT code, r²SCAN single point (22 atoms, 36 k-points): 34 s on 4 vCPUs (Intel Xeon).", "Our DFT code, HSE06 single point with band energies (22 atoms, 3×3×3 k-mesh, bands at 2 k-points): 97 s on 16 vCPUs (AMD EPYC).", "Our DFT code, r²SCAN single point with band energies (22 atoms, 72 k-points, bands at 4 k-points): 18 s on 16 vCPUs (Intel Xeon).", "Our DFT code, r²SCAN DFPT Γ-point phonons, permittivity and Born charges with their ground state (22 atoms, 36 k-points, further k-points of its own for the field's response): 75 s on 16 vCPUs (AMD EPYC).", "pydefect, finite-size charge corrections, 24 runs: 2 to 4 s each on 4 vCPUs, summing to 56 s.", "Its runs, timed or not, include those on the perfect crystal, and the semilocal search for the defect's structures."]}}